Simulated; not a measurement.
{"formula": "CuCrSnSe4", "space_group": "Imma", "property": "Mössbauer parameters", "of": {"nucleus": "119Sn"}, "method": {"name": "r²SCAN", "program": "dft", "known_error": "In our tests its isomer shifts missed 27 measured ones by 0.12 mm/s on average, and its splittings were typically a quarter off, and too large for tin(II)."}, "notes": ["The parameters are for atoms at rest. Velocities are for the γ ray of 23.87 keV. The splitting has the sign of eQVzz, for the excited level's tabulated quadrupole moment Q of −132 mb (Stone, IAEA, INDC(NDS)-0833, 2021).", "The hyperfine field rests on the calculated magnetic order, leaves out its orbital and dipolar parts, and isn't given as a value. At Sb in Pd₂MnSb it was 15% too large (Phys. Rev. C 13, OSTI 7362589).", "The isomer shift is against CaSnO₃ or SnO₂, from the density at the nucleus by a straight line that is fitted to the measured shifts of 27 sites. How well it ranks similar crystals hasn't been tested.", "Spin–orbit coupling is left out, which can move the gradients at and beside Sn. In our tests it moved some heavy elements' by next to nothing, and Bi's in Bi₂Se₃ by over half.", "The gradients are those of the magnetic state, whose order, uneven filling of the orbitals or slight distortion can give a site a gradient or an asymmetry that the structure's symmetry forbids.", "The remaining notes are on the crystal's structure and ground state.", "r²SCAN can choose the wrong magnetic order, or give one to a crystal that really has none."], "caution": "The crystal's structure or ground state is in some doubt; see the notes after the results.", "structure": {"cell": {"a": 7.544, "b": 7.666, "c": 10.693}, "sites": [["Cu", "4e", 0, 0.25, 0.6333], ["Cr", "4c", 0.25, 0.25, 0.25], ["Sn", "4a", 0, 0, 0], ["Se", "8h", 0, 0.0213, 0.2509], ["Se", "8i", 0.2475, 0.25, 0.4891]], "relaxed_in": "r²SCAN", "starting_structure": "a calculated one from the Materials Project"}, "values": {"sites": {"Sn": {"isomer_shift_mm_per_s": 1.62, "quadrupole_splitting_mm_per_s": 0.16, "Vzz_1e21_V_per_m2": -1.94, "asymmetry": 0.13, "Vzz_axis": "towards a neighbouring Se", "contact_hyperfine_field_T": null}}}, "ground_state": {"method": "r²SCAN", "program": "dft", "energy_above_hull_meV_per_atom": 0, "magnetic_order": "antiferromagnetic"}, "notes_on_the_results": {"notes": ["At Sn the calculation gives a contact hyperfine field of zero.", "By Löwdin's projections, Sn's valence shell holds 1.31 s and 2.04 p electrons, of which the p orbital along the axis of Vzz holds 0.69 electrons, and the two across it 0.68 each on average. These counts move charge from anions to cations, so they compare only between sites with like neighbours, and to about 0.03 electron. In our tests an imbalance of under 0.2 electron followed the gradient poorly. In a few test crystals an s electron was worth about +3.6 mm/s of shift, and a p electron −0.4.", "The remaining notes are on the crystal's structure and ground state.", "The ground state's band edges weren't searched for again with spin–orbit coupling, so its gap with that may be too wide.", "Calculated moments can open a gap as narrow as this crystal's in one that is really a metal, as r²SCAN's do in TaSe₂, though a real gap may also be wider."]}, "run_times": {"this_property": ["r²SCAN single point with electric field gradients (28 atoms, 150 k-points, spin-polarised): 79 s on 16 vCPUs (AMD EPYC).", "r²SCAN single point (28 atoms, 150 k-points, spin-polarised): 98 s on 16 vCPUs (AMD EPYC).", "Together these used 47 vCPU-minutes."]}}